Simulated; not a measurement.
{"material": "amorphous SiO₂/largely crystalline HfO₂ with an oxide layer of 50% Lu and 50% Sc", "family": "dipole layers between amorphous silica and largely crystalline hafnia", "design": {"dopant": "Sc", "codopant": "Lu", "share": 50}, "added_cations_1e14_per_cm2": {"Lu": 3.63, "Sc": 3.63}, "method": "Learned potentials made this structure. NEP89 quenched the two films, and PET-MAD relaxed them, and then, with every mass set to 25 u, melted the middle of the stack at 5000 K, held it at 3200 K for 4.5 ps, cooled it to 1400 K in 9 ps and then to 100 K, and relaxed it. r²SCAN at 500 eV (PAW, Γ point, dipole correction) then relaxed it for up to 12 steps, towards 0.12 eV/Å. Atoms tagged 0 stayed where the potentials put them, and those tagged 2 moved as one body. The undoped stacks' and crystalline oxides' values were calculated beforehand in the DFT code, with the same PAW files. A threshold shift is the vacuum step of a blank, which is the same stack with a layer of HfO₂, less this stack's.", "check_against_measurements": "This method missed its check: for six elements, differences between mean shifts were 0.32 V off, where 0.25 was allowed and predicting no change gives 0.44. That supports a large change's direction, and not its size. The other quantities are unchecked. No measured shift was compared for Lu. Measured with Sc alone, in other stacks: −0.05 V for a whole film of its oxide, with fixed charge taken out (Adachi et al., ECS Transactions 11(4), 157, 2007).", "limits": "There is no silicon channel, gate metal or fixed charge, and the layer was put at the interface by hand. The potentials have no explicit long-range electrostatics. PET-MAD's energies favour large dipoles more than r²SCAN's do, so it probably exaggerates differences between layers. The slab's free faces can set its gap. The melt's height is fixed by an assumed volume for each oxide, which the added thickness mostly repeats.", "note": "This is one small glass. Its step scatters from glass to glass by 0.6 to 1.2 V, depending on the layer, so only the mean of many is a prediction. A state's shares are as the DFT code divides it among the atoms, and another division would give other shares.", "zero_of_the_shifts": "The blank only adds HfO₂ to HfO₂, which should shift nothing, yet its vacuum step lies 0.26 ± 0.05 V from that of the stack with no layer, for an unknown cause. So the zero of these shifts is unsure by about that much, and those from the blank were mostly more negative than the measured ones. This layer's mean shift is negative from the blank and positive from the stack with no layer, so the calculation doesn't show which way it moves a threshold.", "threshold_shift_of_all_cells_V": {"mean": -0.151, "standard_error": 0.079, "cells": 128, "mean_from_the_stack_with_no_layer": 0.113}, "r2SCAN": {"vacuum_step_hafnia_less_silica_eV": -1.036, "slab_gap_eV": 4.407, "highest_filled_state_shares": {"O": 0.88, "Si": 0.01, "Hf": 0.02, "Lu": 0.09, "Sc": 0.0}, "lowest_empty_state_shares": {"O": 0.39, "Si": 0.0, "Hf": 0.61, "Lu": 0.0, "Sc": 0.0}, "threshold_shift_V": -0.509, "largest_force_left_eV_per_angstrom": 0.079, "dopants": {"Lu": {"effective_coordination_number": 5.12, "oxygen_bond_angstrom": 2.184, "share_of_its_oxygens_on_Si": 0.65, "share_of_its_oxygens_on_Hf": 0.35}, "Sc": {"effective_coordination_number": 5.1, "oxygen_bond_angstrom": 2.075, "share_of_its_oxygens_on_Si": 0.58, "share_of_its_oxygens_on_Hf": 0.47}}, "Si_O_Si_bridges": 40, "oxygens_on_one_Si": 16, "O_O_bonds": 0}, "structure_from_the_learned_potentials": {"cell_angstrom": [10.5, 10.5, 29.0], "elements": "O Si Si Si O O O Si O O O O O O O Si O O Si Si O O Si O O Si O O Si O Si O Si O Si O O O Si O O O O O Si Si O O O Si O O O O Si O O Si O O O O O Si O Si O Si Si Si O O O O O Hf O Hf O O Hf Hf Hf Hf Hf O O O Hf O O O O Hf O Hf O O O O O O O O O O O O O Hf O Hf Hf O Hf Hf O O O O Hf Hf O O O Hf O O Hf O Hf Hf Hf O O O Hf O O O O Hf O O Lu Sc O O Sc Sc O O O O O O Lu O O Sc O Lu O Lu", "tags": "11101010011010101100010010001110100001111110111101101010100001010011101011112111111121212122222122121222122212212221111121112221112222112212212111111111111111111111", "positions_angstrom": [[0.152, 8.106, 13.628], [6.358, 8.592, 10.437], [0.217, 8.825, 12.188], [6.634, 8.382, 7.496], [0.625, 3.033, 14.885], [3.826, 2.789, 8.811], [4.071, 1.659, 11.102], [9.465, 2.589, 8.263], [0.504, 2.255, 7.8], [5.626, 5.014, 14.78], [10.411, 7.752, 11.004], [0.215, 10.23, 7.757], [5.268, 9.743, 10.811], [9.564, 5.928, 6.076], [5.936, 6.874, 10.504], [0.152, 10.073, 6.122], [1.206, 4.975, 12.586], [7.449, 4.285, 11.121], [8.408, 1.641, 5.827], [4.251, 2.934, 7.271], [5.741, 6.997, 7.498], [1.222, 7.872, 16.034], [5.97, 5.375, 7.419], [7.142, 5.053, 6.355], [7.417, 8.568, 11.659], [5.689, 0.572, 6.089], [8.088, 7.968, 6.952], [10.138, 7.206, 8.387], [0.839, 0.532, 11.522], [2.603, 6.333, 10.866], [7.038, 5.52, 10.153], [8.391, 1.663, 7.462], [3.735, 3.114, 10.402], [6.766, 9.087, 8.938], [2.854, 0.858, 6.134], [1.548, 0.157, 5.462], [4.211, 0.313, 5.419], [1.193, 0.876, 9.98], [9.934, 6.698, 9.891], [6.72, 1.612, 11.008], [4.662, 4.251, 11.073], [7.48, 9.306, 14.151], [2.194, 3.643, 10.574], [4.683, 4.481, 6.972], [7.155, 8.077, 13.19], [4.996, 6.471, 14.686], [1.422, 5.319, 16.349], [9.029, 2.472, 9.866], [3.076, 2.492, 6.209], [7.952, 2.692, 11.113], [0.22, 5.308, 10.156], [6.43, 4.784, 8.854], [8.332, 6.438, 9.956], [9.149, 4.119, 7.867], [8.657, 6.294, 14.952], [2.651, 0.53, 7.745], [1.666, 9.676, 12.045], [9.586, 7.378, 6.853], [9.504, 0.503, 5.428], [8.792, 3.213, 5.428], [6.974, 1.133, 5.238], [1.015, 1.791, 12.511], [6.045, 9.573, 6.583], [5.09, 0.944, 14.583], [5.433, 1.809, 7.125], [8.686, 4.574, 6.373], [9.894, 10.218, 11.722], [5.371, 0.768, 11.479], [1.594, 5.096, 11.007], [1.196, 0.878, 8.379], [5.469, 0.431, 13.046], [10.424, 8.464, 5.956], [8.442, 8.142, 20.061], [9.952, 5.406, 14.489], [6.277, 2.059, 14.767], [8.355, 6.737, 18.532], [10.16, 1.307, 21.947], [3.123, 3.745, 19.444], [1.016, 0.255, 16.622], [8.512, 5.319, 19.991], [1.212, 1.38, 18.313], [10.208, 4.14, 19.632], [10.316, 9.238, 19.682], [6.398, 9.431, 19.666], [6.66, 5.086, 23.335], [5.432, 10.287, 15.662], [4.911, 9.038, 23.7], [4.978, 3.046, 20.098], [4.911, 7.67, 22.229], [6.723, 8.2, 18.041], [3.155, 3.836, 21.749], [6.659, 6.554, 21.941], [10.163, 3.836, 21.752], [10.159, 5.085, 23.338], [3.157, 1.307, 21.944], [8.421, 1.562, 17.813], [4.907, 3.789, 23.7], [1.412, 9.035, 23.701], [8.424, 10.41, 16.419], [10.158, 6.555, 21.945], [9.827, 0.477, 18.874], [1.412, 3.788, 23.712], [1.409, 0.978, 23.762], [8.409, 0.981, 23.761], [6.604, 5.658, 18.48], [8.406, 6.233, 23.759], [6.666, 3.834, 21.752], [4.91, 0.979, 23.754], [3.08, 7.719, 18.069], [4.91, 2.42, 22.228], [6.667, 9.083, 21.746], [10.247, 9.219, 15.838], [1.409, 7.67, 22.227], [1.408, 6.232, 23.759], [8.41, 7.672, 22.227], [1.267, 6.65, 17.798], [8.434, 2.731, 19.984], [10.129, 8.117, 18.035], [8.597, 2.556, 15.847], [1.336, 7.853, 20.115], [10.16, 10.332, 23.332], [3.15, 8.98, 19.66], [1.667, 10.307, 19.481], [6.9, 3.017, 17.798], [3.161, 6.556, 21.945], [6.662, 10.335, 23.331], [10.162, 9.084, 21.745], [4.04, 5.118, 18.338], [6.787, 3.918, 19.605], [4.925, 7.703, 20.03], [1.409, 2.423, 22.236], [8.412, 2.424, 22.234], [3.159, 10.331, 23.331], [8.415, 3.79, 23.711], [1.493, 5.13, 19.339], [10.225, 2.879, 17.943], [3.158, 5.084, 23.336], [6.663, 1.306, 21.941], [3.527, 6.352, 13.977], [4.911, 6.232, 23.762], [8.413, 9.038, 23.702], [4.943, 6.802, 18.083], [3.159, 9.083, 21.744], [7.188, 0.423, 18.832], [4.325, 6.106, 11.892], [6.744, 3.667, 15.868], [2.804, 2.468, 17.996], [5.252, 7.304, 16.056], [10.111, 4.155, 16.256], [10.49, 3.49, 13.134], [7.997, 6.732, 13.535], [8.057, 5.209, 15.996], [1.281, 2.643, 20.119], [4.628, 10.235, 19.456], [8.696, 2.52, 12.565], [9.9, 5.532, 17.941], [1.568, 1.203, 14.686], [8.724, 7.648, 15.879], [10.205, 0.094, 14.411], [6.834, 9.086, 16.147], [3.596, 1.443, 14.631], [8.266, 0.992, 14.333], [5.628, 7.437, 13.391], [1.42, 6.414, 14.462]]}, "structure_after_r2SCAN": {"cell_angstrom": [10.5, 10.5, 29.0], "elements": "O Si Si Si O O O Si O O O O O O O Si O O Si Si O O Si O O Si O O Si O Si O Si O Si O O O Si O O O O O Si Si O O O Si O O O O Si O O Si O O O O O Si O Si O Si Si Si O O O O O Hf O Hf O O Hf Hf Hf Hf Hf O O O Hf O O O O Hf O Hf O O O O O O O O O O O O O Hf O Hf Hf O Hf Hf O O O O Hf Hf O O O Hf O O Hf O Hf Hf Hf O O O Hf O O O O Hf O O Lu Sc O O Sc Sc O O O O O O Lu O O Sc O Lu O Lu", "tags": "11101010011010101100010010001110100001111110111101101010100001010011101011112111111121212122222122121222122212212221111121112221112222112212212111111111111111111111", "positions_angstrom": [[0.133, 8.096, 13.584], [6.348, 8.58, 10.421], [0.212, 8.816, 12.151], [6.634, 8.382, 7.496], [0.66, 3.075, 14.808], [3.826, 2.789, 8.811], [4.065, 1.627, 11.081], [9.465, 2.589, 8.263], [0.504, 2.255, 7.8], [5.668, 5.028, 14.638], [10.426, 7.724, 10.983], [0.215, 10.23, 7.757], [5.244, 9.714, 10.788], [9.564, 5.928, 6.076], [5.947, 6.86, 10.491], [0.152, 10.073, 6.122], [1.259, 4.997, 12.532], [7.433, 4.259, 11.114], [8.408, 1.641, 5.827], [4.251, 2.934, 7.271], [5.741, 6.997, 7.498], [1.254, 7.9, 15.958], [5.97, 5.375, 7.419], [7.142, 5.053, 6.355], [7.437, 8.579, 11.606], [5.689, 0.572, 6.089], [8.088, 7.968, 6.952], [10.138, 7.206, 8.387], [0.837, 0.513, 11.503], [2.638, 6.297, 10.74], [7.041, 5.505, 10.155], [8.391, 1.663, 7.462], [3.729, 3.083, 10.399], [6.766, 9.087, 8.938], [2.854, 0.858, 6.134], [1.548, 0.157, 5.462], [4.211, 0.313, 5.419], [1.199, 0.869, 9.971], [9.938, 6.671, 9.878], [6.72, 1.578, 11.004], [4.654, 4.224, 11.06], [7.504, 9.32, 14.089], [2.185, 3.603, 10.554], [4.683, 4.481, 6.972], [7.164, 8.094, 13.132], [5.027, 6.482, 14.604], [1.43, 5.345, 16.28], [9.024, 2.46, 9.857], [3.076, 2.492, 6.209], [7.94, 2.672, 11.093], [0.222, 5.276, 10.125], [6.43, 4.784, 8.854], [8.341, 6.408, 9.959], [9.149, 4.119, 7.867], [8.662, 6.302, 14.874], [2.651, 0.53, 7.745], [1.662, 9.658, 12.013], [9.586, 7.378, 6.853], [9.504, 0.503, 5.428], [8.792, 3.213, 5.428], [6.974, 1.133, 5.238], [1.018, 1.782, 12.474], [6.045, 9.573, 6.583], [5.099, 0.919, 14.544], [5.433, 1.809, 7.125], [8.686, 4.574, 6.373], [9.889, 10.202, 11.673], [5.362, 0.735, 11.459], [1.619, 5.08, 10.942], [1.196, 0.878, 8.379], [5.452, 0.378, 13.016], [10.424, 8.464, 5.956], [8.452, 8.188, 19.959], [9.956, 5.415, 14.402], [6.3, 2.017, 14.714], [8.356, 6.771, 18.438], [10.165, 1.376, 21.844], [3.132, 3.784, 19.339], [1.039, 0.28, 16.56], [8.519, 5.367, 19.892], [1.228, 1.427, 18.235], [10.215, 4.186, 19.536], [10.322, 9.286, 19.583], [6.406, 9.471, 19.569], [6.665, 5.154, 23.232], [5.403, 10.263, 15.632], [4.916, 9.106, 23.597], [4.986, 3.098, 19.998], [4.916, 7.738, 22.126], [6.73, 8.23, 17.954], [3.16, 3.904, 21.646], [6.664, 6.622, 21.838], [10.168, 3.904, 21.649], [10.164, 5.153, 23.235], [3.162, 1.375, 21.841], [8.433, 1.588, 17.723], [4.912, 3.857, 23.597], [1.417, 9.103, 23.598], [8.438, 10.428, 16.346], [10.164, 6.623, 21.842], [9.841, 0.528, 18.79], [1.417, 3.856, 23.609], [1.414, 1.046, 23.659], [8.414, 1.05, 23.658], [6.602, 5.695, 18.394], [8.411, 6.301, 23.656], [6.672, 3.902, 21.649], [4.916, 1.048, 23.651], [3.092, 7.762, 17.974], [4.915, 2.488, 22.125], [6.672, 9.152, 21.643], [10.272, 9.229, 15.784], [1.414, 7.738, 22.124], [1.413, 6.3, 23.656], [8.415, 7.74, 22.124], [1.278, 6.691, 17.724], [8.447, 2.781, 19.889], [10.143, 8.172, 17.932], [8.619, 2.587, 15.747], [1.342, 7.904, 20.009], [10.165, 10.4, 23.229], [3.161, 9.033, 19.555], [1.676, 10.357, 19.396], [6.926, 3.056, 17.698], [3.166, 6.624, 21.842], [6.667, 10.403, 23.228], [10.167, 9.152, 21.642], [4.036, 5.16, 18.236], [6.795, 3.955, 19.498], [4.925, 7.749, 19.936], [1.414, 2.491, 22.133], [8.417, 2.492, 22.131], [3.164, 10.399, 23.228], [8.42, 3.858, 23.608], [1.503, 5.169, 19.249], [10.234, 2.917, 17.85], [3.164, 5.152, 23.233], [6.668, 1.374, 21.838], [3.539, 6.377, 13.932], [4.916, 6.3, 23.659], [8.418, 9.106, 23.599], [4.944, 6.838, 18.0], [3.164, 9.151, 21.641], [7.206, 0.462, 18.754], [4.312, 6.086, 11.855], [6.756, 3.672, 15.762], [2.816, 2.512, 17.889], [5.285, 7.293, 15.978], [10.114, 4.175, 16.182], [10.516, 3.508, 13.061], [7.996, 6.741, 13.462], [8.063, 5.226, 15.925], [1.288, 2.692, 20.019], [4.643, 10.276, 19.346], [8.717, 2.514, 12.526], [9.911, 5.576, 17.851], [1.586, 1.23, 14.642], [8.743, 7.647, 15.81], [10.24, 0.097, 14.346], [6.856, 9.11, 16.08], [3.617, 1.455, 14.578], [8.305, 1.003, 14.255], [5.634, 7.474, 13.326], [1.433, 6.421, 14.403]]}, "run_times": ["melt and quench of 2 cells with the learned potential PET-MAD, 64 runs (164 atoms): 2,068 to 5,318 s each on 4 vCPUs (AMD EPYC, Intel Xeon).", "r²SCAN relaxation, 128 runs (164 atoms): 130 to 958 s each on 16 vCPUs (AMD EPYC, Intel Xeon).", "HSE06 single point, 4 runs (164 atoms): 495 to 709 s each on 16 vCPUs (AMD EPYC)."]}